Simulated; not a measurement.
{"formula": "PbHgF6", "space_group": "R-3", "property": "relaxed structure and formation energy", "method": {"name": "r²SCAN", "program": "dft", "known_error": "On oxides and halides in our tests, it missed measured formation enthalpies by 0.07 eV per atom and volumes by 1% on average. Its competing phases and elements may have used any of our builds. Put on one zero, their energies agreed within 0.13 meV per atom in nine of ten, but about one magnetic run in fifty ended in another state."}, "notes": ["A learned potential took the relaxation's first steps, and DFT finished it. No distortion of lower symmetry was looked for, except any that an order of spins or orbitals brings, so the crystal may be unstable against one.", "The values with spin–orbit coupling rest on a further run, with no atom moved. All the others leave it out. In our tests on four compounds of Pb, formation energies lay 0.12 eV per atom below measured enthalpies on average without the coupling, and 0.03 below with it.", "The hull is built from a list of measured and predicted phases of these elements, in the same method. Most of those were relaxed by a learned potential and then loosely by DFT, which in a few left the potential's cell as it was.", "Without spin–orbit coupling, which lowers free atoms of Tl, Pb, Bi and Po, the cohesive energy is too high.", "The formation energy is relative to fcc Pb, solid Hg and F₂ molecules.", "Our list of phases has no other structure of this formula, so none was compared.", "The relaxed crystal is itself among the listed phases, one from the Materials Project.", "The gap of a halide in r²SCAN is typically 25 to 35% too narrow, by our tests.", "With spin–orbit coupling a gap in r²SCAN is usually too narrow, so it needn't be nearer the real one than the gap without."], "structure": {"cell": {"a": 5.298, "c": 15.793}, "sites": [["Pb", "3a", 0, 0, 0], ["Hg", "3b", 0, 0, 0.5], ["F", "18f", 0.0002, 0.3171, 0.9223]], "relaxed_in": "r²SCAN", "before_relaxation": {"source": "a calculated one from the Materials Project", "space_group": "R-3", "cell": {"a": 5.276, "c": 15.795}, "sites": [["Pb", "3a", 0, 0, 0], ["Hg", "3b", 0, 0, 0.5], ["F", "18f", 0.007, 0.3223, 0.9219]]}}, "values": {"formation_energy_eV_per_atom": -1.902, "energy_above_hull_meV_per_atom": 0, "cohesive_energy_eV_per_atom": 2.97, "band_gap_eV": 1.9, "gap_is_direct": true, "least_direct_gap_eV": 1.9, "density_g_per_cm3": 6.77, "volume_Å3_per_atom": 16.0, "magnetic_order": "none", "formation_energy_with_spin_orbit_eV_per_atom": -1.857, "band_gap_with_spin_orbit_eV": 1.78, "least_direct_gap_with_spin_orbit_eV": 1.78, "dimensions_of_bonding": 3, "is_polar": false, "nearest_neighbours_Å": {"Pb–F": 2.08, "Hg–F": 2.29}, "neighbours": {"Pb": "6 F at 2.08 Å [PbF₆ octahedron]", "Hg": "6 F at 2.29 Å [HgF₆ octahedron, angles 86 to 94°]", "F": "1 Pb at 2.08 Å and 1 Hg at 2.29 Å (Pb–F–Hg 135°)"}, "lowest_mixture_of_other_formulas": [{"formula": "PbF4", "space_group": "I4_1/amd", "share_of_atoms": 0.625, "formation_energy_eV_per_atom": -2.059, "structure_is_from": "OQMD"}, {"formula": "HgF2", "space_group": "Fm-3m", "share_of_atoms": 0.375, "formation_energy_eV_per_atom": -1.614, "structure_is_from": "the Materials Project"}], "energy_above_that_mixture_meV_per_atom": -10}, "notes_on_the_results": {"notes": ["Through its 6 F, Pb shares corners with 6 Hg. Through its 6 F, Hg shares corners with 6 Pb.", "The PbF₄ in the mixture lies 20 meV per atom below a measured form, which is in space group I4/mmm (COD 1528583).", "No moments survive from a start with parallel spins.", "The band gap is direct, at Γ."]}, "run_times": {"relaxation_and_ground_state": ["r²SCAN single point, 3 runs (8 atoms): from 3 s (4×4×4 k-mesh) to 30 s (7×7×7 k-mesh) on 4 vCPUs (Intel Xeon), summing to 45 s.", "r²SCAN relaxation (8 atoms, 81 k-points, 6 steps): 7 s on 4 vCPUs (Intel Xeon 6975P-C).", "r²SCAN single point with band energies, 2 runs (8 atoms, 81 k-points): 14 s (bands at 10 k-points) and 18 s (bands at 90 k-points) on 4 vCPUs (Intel Xeon).", "r²SCAN+SOC single point with band energies, 2 runs (8 atoms, 4×4×4 k-mesh): 6 s (bands at 9 k-points) and 10 s (with a search for the band edges over many further k-points) on 4 vCPUs.", "Together these used 6.7 vCPU-minutes."]}}